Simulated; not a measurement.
{"formula": "C12H16N2NiO8", "space_group": "P-1", "property": "band gap", "method": {"name": "HSE06, without phonons or spin–orbit coupling", "program": "dft", "known_error": "In our tests on 44 magnetic insulators of 3d metals, HSE06 missed the measured gap, mostly an edge of absorption, by 0.7 eV on average, and was usually too wide."}, "notes": ["The least direct gap is taken within one spin.", "Excitations within a partly filled d shell can absorb light far below this gap.", "Coordinates of k are in the reciprocal axes of the conventional cell.", "The remaining notes are on the crystal's structure and ground state.", "r²SCAN+rVV10 can choose the wrong magnetic order, or give one to a crystal that really has none."], "caution": "The crystal's structure or ground state is in some doubt; see the notes after the results.", "structure": {"cell": {"a": 6.178, "b": 6.685, "c": 9.242, "alpha": 96.62, "beta": 105.01, "gamma": 113.75}, "sites": [["N", "2i", 0.2344, 0.1418, 0.226], ["H", "2i", 0.0679, 0.9155, 0.7003], ["H", "2i", 0.0754, 0.6699, 0.8851], ["H", "2i", 0.1193, 0.3303, 0.8672], ["H", "2i", 0.1638, 0.6649, 0.552], ["H", "2i", 0.1855, 0.2002, 0.5805], ["H", "2i", 0.2763, 0.7824, 0.0518], ["H", "2i", 0.3453, 0.2727, 0.8835], ["H", "2i", 0.4417, 0.7848, 0.8269], ["Ni", "1a", 0, 0, 0], ["C", "2i", 0.1332, 0.1405, 0.3382], ["C", "2i", 0.2737, 0.2025, 0.4933], ["C", "2i", 0.3147, 0.6801, 0.2968], ["C", "2i", 0.3635, 0.7202, 0.5801], ["C", "2i", 0.4697, 0.7314, 0.464], ["C", "2i", 0.4831, 0.2153, 0.2668], ["O", "2i", 0.0789, 0.5871, 0.2616], ["O", "2i", 0.1877, 0.8172, 0.9587], ["O", "2i", 0.2249, 0.2762, 0.9333], ["O", "2i", 0.4331, 0.7401, 0.2048]], "relaxed_in": "r²SCAN+rVV10", "starting_structure": "a measured one from the Crystallography Open Database"}, "values": {"band_gap_eV": 4.04, "gap_type": "indirect", "valence_top_at": "zone-boundary point k = (0, 0, 0.5)", "conduction_bottom_at": "zone-boundary point k = (0.5, 0, −0.5)", "least_direct_gap_eV": 4.1, "least_direct_gap_at": "zone-boundary point k = (0, 0.5, −0.5)"}, "ground_state": {"method": "r²SCAN+rVV10", "program": "dft", "energy_above_hull_meV_per_atom": 135, "band_gap_eV": 2.43, "magnetic_order": "ferromagnetic", "kind_of_order_is_decided_in_this_method": false}, "notes_on_the_results": {"notes": ["Both edges belong to the majority spin.", "The remaining notes are on the crystal's structure and ground state.", "The magnetic order is undecided, since the lowest states are too close to rank with confidence.", "The gap depends on the order: in r²SCAN+rVV10 and on the same k-points, another state, with opposed spins and no net moment, has a gap that is 0.07 eV wider."]}, "run_times": {"this_property": ["HSE06 single point with band energies (39 atoms, 24 k-points, bands at 7 k-points, spin-polarised): 36 s on 16 vCPUs (AMD EPYC)."]}}